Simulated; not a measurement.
{"formula": "Zn4Se3S", "space_group": "P-43m", "property": "Pockels effect", "method": {"name": "r²SCAN perturbation theory for χ⁽²⁾, the Raman tensors, the Born charges and the vibrations at Γ, in a clamped cell at 0 K and at low optical frequency", "program": "The DFT code, with our own scripts for combining those by Veithen, Gonze and Ghosez's formula", "known_error": "In our tests on ten bulk crystals with gaps over 1.5 eV in r²SCAN, a main entry was typically 16% from the measured one and 0.6 to 1.3 times it, but three or four times off against films of AlN and GaN, and other entries were rougher."}, "notes": ["r is in Voigt's notation, with x, y and z along a, b and c. Symmetry gives the entries that aren't listed, and all change sign in the inverted crystal.", "Each largest value is over all polarisations of the light and directions of the field. The field's sense, which isn't given, is the one that makes r positive, and its parts' signs follow that.", "A field E changes the refractive index n by −n³rE/2.", "A direction in square brackets is a lattice vector's.", "The remaining notes are on the crystal's structure and ground state.", "The gap in r²SCAN is typically 20 to 30% too narrow, by our tests."], "values": {"largest_r_pm_per_V": 2.62, "largest_n3r_pm_per_V": 39.9, "largest_n3r_over_the_permittivity_along_the_field_pm_per_V": 4.31, "of_the_largest_r": {"light_polarised": "along [111]", "field": "along [111]", "electrons_part_pm_per_V": 2.28, "ions_part_pm_per_V": 0.33, "clamped_permittivity_along_the_field": 9.27, "vibrations_that_give_most": [{"frequency_cm-1": 210, "part_pm_per_V": 0.15, "kinetic_energy": "56% on Se and 43% on Zn"}, {"frequency_cm-1": 284, "part_pm_per_V": 0.12, "kinetic_energy": "86% on S and 12% on Zn"}, {"frequency_cm-1": 204, "part_pm_per_V": 0.06, "kinetic_energy": "77% on Se and 23% on Zn"}]}, "r_pm_per_V": {"r41": 2.26}, "electrons_parts_pm_per_V": {"r41": 1.98}, "ions_parts_pm_per_V": {"r41": 0.29}, "refractive_index": 2.481}, "structure": {"cell": {"a": 5.597}, "sites": [["Zn", "4e", 0.2436, 0.2436, 0.2436], ["Se", "3c", 0, 0.5, 0.5], ["S", "1a", 0, 0, 0]], "relaxed_in": "r²SCAN", "starting_structure": "an ordered model of a disordered alloy, made by putting other elements into a structure from the Materials Project or the Crystallography Open Database and relaxing it with the learned potential PET-OMat"}, "ground_state": {"method": "r²SCAN", "program": "dft", "energy_above_hull_meV_per_atom": 7, "magnetic_order": "none"}, "notes_on_the_results": {"notes": ["The electrons' response keeps r²SCAN's own gap, which is about 2.0 eV on its k-mesh, though a mesh can miss the band edges. The cell is clamped, as above its acoustic resonances, so the part that a piezoelectric strain adds is left out.", "The product n³r is largest for about the same light and field as r.", "The ratio of n³r to the clamped permittivity along the field is largest for about the same light and field as r."]}, "run_times": {"this_property": ["r²SCAN DFPT Raman tensors and χ⁽²⁾ with their ground state (8 atoms, 4×4×4 k-mesh, 7×7×7 k-mesh for the density and further k-points of its own for the field's response): 61 s on 16 vCPUs (AMD EPYC).", "r²SCAN DFPT Γ-point phonons, permittivity and Born charges with their ground state (8 atoms, 5×5×5 k-mesh, 5×5×5 k-mesh for the density and further k-points of its own for the field's response): 20 s on 16 vCPUs (AMD EPYC).", "Together these used 22 vCPU-minutes."]}}